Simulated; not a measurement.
{"formula": "CsPrZnTe3", "space_group": "Cmcm", "property": "electronic permittivity and Born charges", "method": {"name": "HSE06 perturbation theory, with the ions held, on the structure from r²SCAN+rVV10", "program": "our DFT code", "known_error": "In our tests of HSE06 on 19 crystals without moments, the electronic permittivity was typically 2% from the measured one, and at worst 35% too low, but no tested crystal had 4f in the core."}, "notes": ["The structure's stability wasn't tested in HSE06.", "The values leave out spin–orbit coupling.", "The remaining notes are on the crystal's structure and ground state.", "Pr is calculated as trivalent, with its 4f electrons held in the core, so their moment and levels are left out. Its PAW file is pslibrary's, regenerated with an added f projector that was set by agreement with VASP.", "The gap in r²SCAN+rVV10 is typically 20 to 30% too narrow, by our tests.", "With spin–orbit coupling a gap in r²SCAN+rVV10 is usually too narrow, so it needn't be nearer the real one than the gap without.", "The ground state's values with spin–orbit coupling are our DFT code's without it, plus the changes that VASP finds in r²SCAN, since our DFT code can't add it with our PAW files that hold 4f electrons in the core."], "caution": "Some of these results are doubtful; see the notes after them.", "values": {"electronic_permittivity": null, "refractive_index": null, "principal_refractive_indices": null, "birefringence": null, "reflectance_below_the_gap": null, "electronic_polarisability_Å3_per_formula_unit": null, "electronic_permittivity_tensor": null, "born_charges_e": null}, "structure": {"cell": {"a": 4.498, "b": 16.671, "c": 12.006}, "sites": [["Cs", "4c", 0, 0.2576, 0.25], ["Pr", "4a", 0, 0, 0], ["Zn", "4c", 0, 0.5409, 0.25], ["Te", "4c", 0, 0.9417, 0.25], ["Te", "8f", 0, 0.3729, 0.565]], "relaxed_in": "r²SCAN+rVV10", "starting_structure": "a measured one from the Crystallography Open Database"}, "ground_state": {"method": "r²SCAN+rVV10", "program": "our DFT code", "energy_above_hull_meV_per_atom": 0, "magnetic_order_without_4f_moments": "none"}, "notes_on_the_results": {"notes": ["The field's first k-mesh was too coarse, so HSE06's response is from a finer one.", "The numbers that follow are only as calculated, and are too unsure to count as results. The response to a field didn't converge with the k-points of our usual mesh, nor with those of a finer one.", "Electronic permittivity ε∞, with the ions held: 6.47 along a, 4.69 along b and 6.58 along c, with a mean of 5.91. Well below the gap and above the vibrations, the mean gives a refractive index of 2.431, and the birefringence is 0.400.", "Born charges in e, as means over directions: Cs +1.45 (principal values +1.14, +1.28 and +1.92), Pr +3.76 (principal values +1.62, +4.63 and +5.04), Zn +1.59 (principal values +0.78, +1.92 and +2.07), Te1 −2.36 (principal values −3.48, −2.40 and −1.19), Te2 −2.22 (principal values −2.72, −2.36 and −1.58).", "The remaining notes are on the crystal's structure and ground state.", "The ground state's band edges weren't searched for again with spin–orbit coupling, so its gap with that may be too wide."]}, "run_times": {"this_property": ["Our DFT code, HSE06 single point (12 atoms, 12 k-points): 85 s on 16 vCPUs (AMD EPYC).", "Our DFT code, HSE06 DFPT permittivity and Born charges with their ground state, 2 runs (12 atoms): 17 min (12 k-points) and 6.9 h (60 k-points) on 32 vCPUs (AMD EPYC).", "Our DFT code, r²SCAN DFPT permittivity and Born charges with their ground state (12 atoms, 12 k-points): 5.9 min on 4 vCPUs (AMD EPYC).", "Our DFT code, r²SCAN DFPT permittivity and Born charges with their ground state, 2 runs (12 atoms): 4.3 min (60 k-points) and 5.6 min (48 k-points, 256-point k-mesh for the field's response in a reduced basis) on 16 vCPUs (AMD EPYC).", "Together these used 233 vCPU-hours."]}}